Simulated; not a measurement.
{"material": "amorphous B₂Si₂O₇ on 4H-SiC", "family": "amorphous insulators on GaN and silicon carbide", "design": {"channel": "4H-SiC", "host": "B", "guest": "Si", "share": 0.5, "nitrogen": 0}, "what": "one periodic stack of amorphous B₂Si₂O₇ and 4H-SiC(0001), with two interfaces", "formula": "B20C120H24O82Si140", "method": "Quenched from the melt with the learned potential PET-MAD, and partly relaxed in r²SCAN with the channel's inner planes held. The barriers use this stack's line-up, HSE06 edges for the channel, and dielectric-dependent PBE0 edges for the vibrating glass. The channel is two mirrored halves, whose backs are capped with hydrogen and face each other across a gap.", "check_against_measurements": {"summary": "Barriers for holes were compared with 18 photoemission values from three groups, mostly of simple oxides on GaN. A change of insulator within one group's values was 0.63 eV off, against 1.03 eV for predicting no change, but among the metal oxides alone it was hardly better than predicting no change. Barriers for electrons failed the same check (1.6 eV off, no better than no change), and oxynitrides, the interface's own dipole and the other properties are unchecked.", "properties": {"barrier for holes": {"bar": "missed, with an error in a change of 0.63 eV, where 0.5 was allowed and predicting no change gives 1.03", "least_change_taken_as_resolved": "0.65 eV"}}, "failed": {"barrier for electrons": "an error in a change of 1.63 eV, against a bar of 0.50 and 1.60 for predicting no change"}}, "known_limit": "Against 12 measured cases on GaN and SiC, ten of this method's conduction edges were within about 0.8 eV, as often high as low. MgO's was about 3 eV too low, and that of an oxide of Al and Ti 1.5 eV too high. So a change in the barrier for electrons between insulators was no better than predicting none.", "caveats": ["By our own rule, a cell is partly crystallised if its cations' strongest Bragg peak is over half a perfect crystal's. Glassy ones have 0.15 to 0.4 of it, and some lie between.", "The hybrid's gaps of these glasses can miss those of real films by about 2 eV either way. Silica's is 9.9 eV against a measured 8.9 (Afanas'ev and Stesmans, 2000), and MgO's barriers on GaN are 2.3 eV for holes and 0.1 for electrons, against a measured 1.2 and 2.8 (Supardan and colleagues, 2019)."], "against_photoemission": "This very pair wasn't compared. In the check's SiO₂ on 4H-SiC, the insulator's conduction edge over the channel's valence edge is 0.13 eV above one group's measured value, and the barrier for holes is 0.88 eV above one group's measured value. This design may miss by another amount.", "quench_ps": 13.8, "partly_crystallised": false, "strongest_bragg_peak_of_the_cations": 0.216, "barriers_ev": {"electrons": 3.532, "holes": 3.757}, "r2scan_gap_at_one_k_point_ev": 3.126, "largest_force_left_ev_angstrom": 0.059, "structure_from_learned_potential": {"lattice_angstrom": [[9.228, 5.328, 0.0], [-9.228, 5.328, 0.0], [0.0, 0.0, 44.774]], "sites_fractional": [["Si", 0.0036, 0.4944, 0.6128], ["Si", 0.1602, 0.8302, 0.6121], ["Si", 0.9928, 0.9998, 0.6116], ["Si", 0.1685, 0.3301, 0.6111], ["Si", 0.3323, 0.6648, 0.6111], ["Si", 0.3276, 0.1682, 0.6119], ["Si", 0.499, 0.5004, 0.6094], ["Si", 0.6596, 0.8265, 0.6124], ["Si", 0.4924, 0.9964, 0.6143], ["Si", 0.6644, 0.3385, 0.6135], ["Si", 0.8336, 0.6642, 0.6099], ["Si", 0.8323, 0.1613, 0.6123], ["C", 0.1651, 0.665, 0.5985], ["C", 0.3291, 0.9998, 0.5994], ["C", 0.1617, 0.1627, 0.597], ["C", 0.3311, 0.4986, 0.5966], ["C", 0.4976, 0.8339, 0.5982], ["C", 0.4977, 0.332, 0.5978], ["C", 0.6666, 0.6658, 0.5968], ["C", 0.8252, 0.9938, 0.5976], ["C", 0.6636, 0.1666, 0.6013], ["C", 0.8356, 0.4963, 0.5981], ["C", 0.9974, 0.8347, 0.5978], ["C", 0.9996, 0.3284, 0.5982], ["Si", 0.1662, 0.6662, 0.556], ["Si", 0.3326, 1.0, 0.5564], ["Si", 0.1657, 0.1658, 0.5554], ["Si", 0.3327, 0.4997, 0.5551], ["Si", 0.4999, 0.834, 0.556], ["Si", 0.4998, 0.333, 0.5557], ["Si", 0.6668, 0.6671, 0.5552], ["Si", 0.8314, 0.9984, 0.5557], ["Si", 0.6659, 0.1667, 0.557], ["Si", 0.8338, 0.4987, 0.5559], ["Si", 0.9998, 0.8341, 0.5557], ["Si", 0.9999, 0.3325, 0.5559], ["C", 0.1667, 0.5, 0.5419], ["C", 0.3333, 0.8333, 0.5419], ["C", 0.1667, 1.0, 0.5419], ["C", 0.3333, 0.3333, 0.5419], ["C", 0.5, 0.6667, 0.5419], ["C", 0.5, 0.1667, 0.5419], ["C", 0.6667, 0.5, 0.5419], ["C", 0.8333, 0.8333, 0.5419], ["C", 0.6667, 1.0, 0.5419], ["C", 0.8333, 0.3333, 0.5419], ["C", 0.0, 0.6667, 0.5419], ["C", 0.0, 0.1667, 0.5419], ["Si", 0.1667, 0.5, 0.4996], ["Si", 0.3333, 0.8333, 0.4996], ["Si", 0.1667, 1.0, 0.4996], ["Si", 0.3333, 0.3333, 0.4996], ["Si", 0.5, 0.6667, 0.4996], ["Si", 0.5, 0.1667, 0.4996], ["Si", 0.6667, 0.5, 0.4996], ["Si", 0.8333, 0.8333, 0.4996], ["Si", 0.6667, 1.0, 0.4996], ["Si", 0.8333, 0.3333, 0.4996], ["Si", 0.0, 0.6667, 0.4996], ["Si", 0.0, 0.1667, 0.4996], ["C", 0.1667, 0.6667, 0.4855], ["C", 0.3333, 0.0, 0.4855], ["C", 0.1667, 0.1667, 0.4855], ["C", 0.3333, 0.5, 0.4855], ["C", 0.5, 0.8333, 0.4855], ["C", 0.5, 0.3333, 0.4855], ["C", 0.6667, 0.6667, 0.4855], ["C", 0.8333, 0.0, 0.4855], ["C", 0.6667, 0.1667, 0.4855], ["C", 0.8333, 0.5, 0.4855], ["C", 0.0, 0.8333, 0.4855], ["C", 0.0, 0.3333, 0.4855], ["Si", 0.1667, 0.6667, 0.4433], ["Si", 0.3333, 0.0, 0.4433], ["Si", 0.1667, 0.1667, 0.4433], ["Si", 0.3333, 0.5, 0.4433], ["Si", 0.5, 0.8333, 0.4433], ["Si", 0.5, 0.3333, 0.4433], ["Si", 0.6667, 0.6667, 0.4433], ["Si", 0.8333, 0.0, 0.4433], ["Si", 0.6667, 0.1667, 0.4433], ["Si", 0.8333, 0.5, 0.4433], ["Si", 0.0, 0.8333, 0.4433], ["Si", 0.0, 0.3333, 0.4433], ["C", 1.0, 0.5, 0.4294], ["C", 0.1667, 0.8333, 0.4294], ["C", 0.0, 0.0, 0.4294], ["C", 0.1667, 0.3333, 0.4294], ["C", 0.3333, 0.6667, 0.4294], ["C", 0.3333, 0.1667, 0.4294], ["C", 0.5, 0.5, 0.4294], ["C", 0.6667, 0.8333, 0.4294], ["C", 0.5, 1.0, 0.4294], ["C", 0.6667, 0.3333, 0.4294], ["C", 0.8333, 0.6667, 0.4294], ["C", 0.8333, 0.1667, 0.4294], ["Si", 1.0, 0.5, 0.3871], ["Si", 0.1667, 0.8333, 0.3871], ["Si", 0.0, 0.0, 0.3871], ["Si", 0.1667, 0.3333, 0.3871], ["Si", 0.3333, 0.6667, 0.3871], ["Si", 0.3333, 0.1667, 0.3871], ["Si", 0.5, 0.5, 0.3871], ["Si", 0.6667, 0.8333, 0.3871], ["Si", 0.5, 1.0, 0.3871], ["Si", 0.6667, 0.3333, 0.3871], ["Si", 0.8333, 0.6667, 0.3871], ["Si", 0.8333, 0.1667, 0.3871], ["C", 0.1667, 0.6667, 0.373], ["C", 0.3333, 0.0, 0.373], ["C", 0.1667, 0.1667, 0.373], ["C", 0.3333, 0.5, 0.373], ["C", 0.5, 0.8333, 0.373], ["C", 0.5, 0.3333, 0.373], ["C", 0.6667, 0.6667, 0.373], ["C", 0.8333, 0.0, 0.373], ["C", 0.6667, 0.1667, 0.373], ["C", 0.8333, 0.5, 0.373], ["C", 0.0, 0.8333, 0.373], ["C", 0.0, 0.3333, 0.373], ["H", 0.1667, 0.6667, 0.3491], ["H", 0.3333, 0.0, 0.3491], ["H", 0.1667, 0.1667, 0.3491], ["H", 0.3333, 0.5, 0.3491], ["H", 0.5, 0.8333, 0.3491], ["H", 0.5, 0.3333, 0.3491], ["H", 0.6667, 0.6667, 0.3491], ["H", 0.8333, 0.0, 0.3491], ["H", 0.6667, 0.1667, 0.3491], ["H", 0.8333, 0.5, 0.3491], ["H", 0.0, 0.8333, 0.3491], ["H", 0.0, 0.3333, 0.3491], ["Si", 0.0047, 0.5063, 0.9996], ["Si", 0.1587, 0.8282, 0.9991], ["Si", 0.0012, 0.0095, 0.9991], ["Si", 0.1776, 0.3378, 0.9987], ["Si", 0.3368, 0.6725, 0.0008], ["Si", 0.336, 0.1649, 0.0003], ["Si", 0.5016, 0.5042, 0.0011], ["Si", 0.6672, 0.836, 0.0022], ["Si", 0.4987, 0.0036, 0.9999], ["Si", 0.6772, 0.3363, 0.0001], ["Si", 0.8286, 0.6771, 0.9993], ["Si", 0.8314, 0.168, 0.0014], ["C", 0.1684, 0.6693, 0.0145], ["C", 0.329, 0.9958, 0.0138], ["C", 0.1709, 0.17, 0.0135], ["C", 0.3355, 0.5043, 0.0145], ["C", 0.5019, 0.8392, 0.0141], ["C", 0.5049, 0.3352, 0.0128], ["C", 0.6645, 0.6685, 0.0157], ["C", 0.8346, 0.0037, 0.0146], ["C", 0.6656, 0.1676, 0.0153], ["C", 0.8374, 0.5096, 0.0129], ["C", 0.9985, 0.8393, 0.013], ["C", 0.0048, 0.3366, 0.0123], ["Si", 0.1668, 0.6671, 0.0564], ["Si", 0.3321, 0.9987, 0.0561], ["Si", 0.1672, 0.167, 0.056], ["Si", 0.3332, 0.5005, 0.0565], ["Si", 0.5002, 0.8346, 0.0564], ["Si", 0.5011, 0.3335, 0.0558], ["Si", 0.6663, 0.6666, 0.057], ["Si", 0.8338, 0.0007, 0.0565], ["Si", 0.666, 0.1665, 0.0568], ["Si", 0.8341, 0.5022, 0.0558], ["Si", 0.9998, 0.8346, 0.0557], ["Si", 0.0016, 0.3343, 0.0556], ["C", 0.1667, 0.5, 0.0702], ["C", 0.3333, 0.8333, 0.0702], ["C", 0.1667, 1.0, 0.0702], ["C", 0.3333, 0.3333, 0.0702], ["C", 0.5, 0.6667, 0.0702], ["C", 0.5, 0.1667, 0.0702], ["C", 0.6667, 0.5, 0.0702], ["C", 0.8333, 0.8333, 0.0702], ["C", 0.6667, 1.0, 0.0702], ["C", 0.8333, 0.3333, 0.0702], ["C", 0.0, 0.6667, 0.0702], ["C", 0.0, 0.1667, 0.0702], ["Si", 0.1667, 0.5, 0.1125], ["Si", 0.3333, 0.8333, 0.1125], ["Si", 0.1667, 1.0, 0.1125], ["Si", 0.3333, 0.3333, 0.1125], ["Si", 0.5, 0.6667, 0.1125], ["Si", 0.5, 0.1667, 0.1125], ["Si", 0.6667, 0.5, 0.1125], ["Si", 0.8333, 0.8333, 0.1125], ["Si", 0.6667, 1.0, 0.1125], ["Si", 0.8333, 0.3333, 0.1125], ["Si", 0.0, 0.6667, 0.1125], ["Si", 0.0, 0.1667, 0.1125], ["C", 0.1667, 0.6667, 0.1266], ["C", 0.3333, 0.0, 0.1266], ["C", 0.1667, 0.1667, 0.1266], ["C", 0.3333, 0.5, 0.1266], ["C", 0.5, 0.8333, 0.1266], ["C", 0.5, 0.3333, 0.1266], ["C", 0.6667, 0.6667, 0.1266], ["C", 0.8333, 0.0, 0.1266], ["C", 0.6667, 0.1667, 0.1266], ["C", 0.8333, 0.5, 0.1266], ["C", 0.0, 0.8333, 0.1266], ["C", 0.0, 0.3333, 0.1266], ["Si", 0.1667, 0.6667, 0.1687], ["Si", 0.3333, 0.0, 0.1687], ["Si", 0.1667, 0.1667, 0.1687], ["Si", 0.3333, 0.5, 0.1687], ["Si", 0.5, 0.8333, 0.1687], ["Si", 0.5, 0.3333, 0.1687], ["Si", 0.6667, 0.6667, 0.1687], ["Si", 0.8333, 0.0, 0.1687], ["Si", 0.6667, 0.1667, 0.1687], ["Si", 0.8333, 0.5, 0.1687], ["Si", 0.0, 0.8333, 0.1687], ["Si", 0.0, 0.3333, 0.1687], ["C", 1.0, 0.5, 0.1826], ["C", 0.1667, 0.8333, 0.1826], ["C", 0.0, 0.0, 0.1826], ["C", 0.1667, 0.3333, 0.1826], ["C", 0.3333, 0.6667, 0.1826], ["C", 0.3333, 0.1667, 0.1826], ["C", 0.5, 0.5, 0.1826], ["C", 0.6667, 0.8333, 0.1826], ["C", 0.5, 1.0, 0.1826], ["C", 0.6667, 0.3333, 0.1826], ["C", 0.8333, 0.6667, 0.1826], ["C", 0.8333, 0.1667, 0.1826], ["Si", 1.0, 0.5, 0.2249], ["Si", 0.1667, 0.8333, 0.2249], ["Si", 0.0, 0.0, 0.2249], ["Si", 0.1667, 0.3333, 0.2249], ["Si", 0.3333, 0.6667, 0.2249], ["Si", 0.3333, 0.1667, 0.2249], ["Si", 0.5, 0.5, 0.2249], ["Si", 0.6667, 0.8333, 0.2249], ["Si", 0.5, 1.0, 0.2249], ["Si", 0.6667, 0.3333, 0.2249], ["Si", 0.8333, 0.6667, 0.2249], ["Si", 0.8333, 0.1667, 0.2249], ["C", 0.1667, 0.6667, 0.239], ["C", 0.3333, 0.0, 0.239], ["C", 0.1667, 0.1667, 0.239], ["C", 0.3333, 0.5, 0.239], ["C", 0.5, 0.8333, 0.239], ["C", 0.5, 0.3333, 0.239], ["C", 0.6667, 0.6667, 0.239], ["C", 0.8333, 0.0, 0.239], ["C", 0.6667, 0.1667, 0.239], ["C", 0.8333, 0.5, 0.239], ["C", 0.0, 0.8333, 0.239], ["C", 0.0, 0.3333, 0.239], ["H", 0.1667, 0.6667, 0.2629], ["H", 0.3333, 0.0, 0.2629], ["H", 0.1667, 0.1667, 0.2629], ["H", 0.3333, 0.5, 0.2629], ["H", 0.5, 0.8333, 0.2629], ["H", 0.5, 0.3333, 0.2629], ["H", 0.6667, 0.6667, 0.2629], ["H", 0.8333, 0.0, 0.2629], ["H", 0.6667, 0.1667, 0.2629], ["H", 0.8333, 0.5, 0.2629], ["H", 0.0, 0.8333, 0.2629], ["H", 0.0, 0.3333, 0.2629], ["Si", 0.759, 0.5192, 0.6694], ["O", 0.0957, 0.5459, 0.7471], ["O", 0.1278, 0.7972, 0.9629], ["O", 0.4843, 0.0598, 0.7459], ["Si", 0.4377, 0.8984, 0.735], ["O", 0.432, 0.0615, 0.8425], ["O", 0.2872, 0.2035, 0.839], ["O", 0.8175, 0.175, 0.9653], ["O", 0.7319, 0.7835, 0.9195], ["O", 0.1533, 0.3404, 0.8375], ["O", 0.0244, 0.8202, 0.6928], ["B", 0.1469, 0.8575, 0.6766], ["O", 0.184, 0.9802, 0.8744], ["O", 0.3365, 0.5302, 0.9194], ["Si", 0.4194, 0.0866, 0.9415], ["O", 0.5125, 0.8281, 0.756], ["B", 0.7593, 0.49, 0.8046], ["O", 0.1919, 0.3261, 0.6475], ["B", 0.0022, 0.4049, 0.7388], ["O", 0.4897, 0.0135, 0.963], ["O", 0.1364, 0.811, 0.6476], ["O", 0.3108, 0.6645, 0.7977], ["O", 0.8372, 0.3005, 0.9219], ["B", 0.1711, 0.6583, 0.7279], ["O", 0.9595, 0.8901, 0.7745], ["B", 0.6949, 0.5418, 0.852], ["O", 0.6616, 0.371, 0.6498], ["O", 0.3308, 0.3335, 0.6895], ["O", 0.5798, 0.7509, 0.8099], ["O", 0.1035, 0.0135, 0.9209], ["Si", 0.8701, 0.7376, 0.7109], ["O", 0.2856, 0.9438, 0.6869], ["B", 0.1466, 0.8151, 0.8142], ["O", 0.2653, 0.7908, 0.7391], ["Si", 0.926, 0.7269, 0.7753], ["Si", 0.3312, 0.2986, 0.7571], ["O", 0.7962, 0.4119, 0.7859], ["O", 0.9999, 0.3653, 0.7091], ["O", 0.9059, 0.6747, 0.7408], ["B", 0.8039, 0.569, 0.9023], ["O", 0.7392, 0.0345, 0.9038], ["O", 0.8352, 0.652, 0.6457], ["O", 0.0545, 0.1365, 0.8002], ["B", 0.0352, 0.0759, 0.9342], ["O", 0.0842, 0.5242, 0.8418], ["O", 0.3508, 0.6603, 0.6474], ["Si", 0.3433, 0.68, 0.9285], ["O", 0.8019, 0.6068, 0.8733], ["O", 0.4144, 0.3407, 0.9191], ["O", 0.9035, 0.0789, 0.6931], ["B", 0.4794, 0.1593, 0.7639], ["O", 0.6721, 0.829, 0.966], ["B", 0.2837, 0.2867, 0.6615], ["O", 0.4433, 0.5963, 0.6958], ["O", 0.376, 0.6489, 0.852], ["Si", 0.4772, 0.7957, 0.7914], ["O", 0.4869, 0.1556, 0.7943], ["Si", 0.2736, 0.0487, 0.8442], ["Si", 0.0626, 0.6563, 0.9398], ["B", 0.8804, 0.0009, 0.7184], ["O", 0.0566, 0.7206, 0.7932], ["O", 0.8647, 0.485, 0.6889], ["O", 0.7146, 0.3312, 0.9645], ["O", 0.5802, 0.564, 0.849], ["Si", 0.3625, 0.4259, 0.9412], ["O", 0.0136, 0.5193, 0.963], ["Si", 0.881, 0.1932, 0.9041], ["O", 0.4888, 0.8096, 0.9144], ["O", 0.4997, 0.5172, 0.6458], ["O", 0.7224, 0.6039, 0.6952], ["O", 0.9332, 0.6327, 0.9178], ["B", 0.8731, 0.3411, 0.7873], ["O", 0.8086, 0.7039, 0.9633], ["B", 0.7384, 0.7691, 0.9497], ["O", 0.9261, 0.2658, 0.8714], ["Si", 0.0281, 0.0594, 0.7681], ["O", 0.4982, 0.5107, 0.9646], ["O", 0.0078, 0.1712, 0.9191], ["O", 0.1507, 0.6382, 0.6973], ["O", 0.633, 0.7973, 0.6494], ["O", 0.3442, 0.6836, 0.9649], ["B", 0.4782, 0.0536, 0.8143], ["O", 0.3185, 0.3499, 0.7905], ["B", 0.9079, 0.0757, 0.6632], ["O", 0.3207, 0.1927, 0.6481], ["B", 0.1968, 0.992, 0.9043], ["O", 0.6462, 0.8212, 0.8672], ["O", 0.1714, 0.9533, 0.8161], ["O", 0.7082, 0.4477, 0.8327], ["B", 0.7888, 0.2715, 0.9504], ["O", 0.4837, 0.9132, 0.6997], ["Si", 0.0079, 0.3495, 0.8415], ["O", 0.2174, 0.3414, 0.9627], ["O", 0.9774, 0.0133, 0.6481], ["B", 0.4119, 0.9469, 0.6784], ["B", 0.5468, 0.3449, 0.9177], ["O", 0.918, 0.0722, 0.745], ["O", 0.918, 0.3127, 0.7606], ["Si", 0.2466, 0.646, 0.8319], ["Si", 0.4869, 0.6499, 0.6618], ["O", 0.6741, 0.4692, 0.9146], ["O", 0.185, 0.1427, 0.751], ["O", 0.5048, 0.9468, 0.8063], ["O", 0.0266, 0.4795, 0.6488], ["O", 0.3575, 0.4353, 0.7365], ["Si", 0.0147, 0.4867, 0.6848], ["O", 0.3027, 0.9758, 0.9181], ["O", 0.3448, 0.1529, 0.964], ["O", 0.1947, 0.6745, 0.9187], ["O", 0.8475, 0.1467, 0.6484], ["O", 0.8963, 0.2909, 0.8136], ["Si", 0.2045, 0.2547, 0.8164], ["Si", 0.5445, 0.6939, 0.8444], ["O", 0.8196, 0.8538, 0.7172], ["O", 0.781, 0.6212, 0.7943], ["O", 0.9915, 0.0344, 0.9634], ["O", 0.4649, 0.2694, 0.7519], ["Si", 0.6507, 0.8613, 0.902], ["B", 0.3772, 0.4556, 0.7067], ["O", 0.5412, 0.2145, 0.9208], ["O", 0.223, 0.7848, 0.8346], ["O", 0.4737, 0.9857, 0.6505]]}, "structure_after_r2scan": {"lattice_angstrom": [[9.228, 5.328, 0.0], [-9.228, 5.328, 0.0], [0.0, 0.0, 44.774]], "sites_fractional": [["Si", 0.0053, 0.4942, 0.6123], ["Si", 0.1625, 0.8299, 0.6122], ["Si", 0.9946, 0.9993, 0.6117], ["Si", 0.1697, 0.33, 0.6113], ["Si", 0.3342, 0.6647, 0.6113], ["Si", 0.3294, 0.1683, 0.6121], ["Si", 0.5006, 0.5001, 0.6095], ["Si", 0.6616, 0.8265, 0.6123], ["Si", 0.4949, 0.9966, 0.6146], ["Si", 0.6663, 0.3381, 0.6135], ["Si", 0.8351, 0.6636, 0.6103], ["Si", 0.834, 0.1611, 0.6126], ["C", 0.1671, 0.6651, 0.5985], ["C", 0.3312, 1.0, 0.5997], ["C", 0.1632, 0.1626, 0.5971], ["C", 0.3323, 0.4983, 0.5967], ["C", 0.499, 0.834, 0.5983], ["C", 0.4992, 0.3318, 0.5979], ["C", 0.6684, 0.6654, 0.597], ["C", 0.8268, 0.9937, 0.5977], ["C", 0.6653, 0.1665, 0.6015], ["C", 0.837, 0.4964, 0.5981], ["C", 0.999, 0.834, 0.5982], ["C", 0.0005, 0.3277, 0.5981], ["Si", 0.1668, 0.6663, 0.5561], ["Si", 0.3329, 0.0001, 0.5566], ["Si", 0.1658, 0.1657, 0.5556], ["Si", 0.3327, 0.4996, 0.5553], ["Si", 0.5001, 0.834, 0.5561], ["Si", 0.4999, 0.3329, 0.5558], ["Si", 0.6672, 0.667, 0.5553], ["Si", 0.8316, 0.9983, 0.5558], ["Si", 0.6663, 0.1666, 0.5571], ["Si", 0.8341, 0.4987, 0.556], ["Si", 0.9999, 0.834, 0.5559], ["Si", 0.0001, 0.3321, 0.5559], ["C", 0.1667, 0.5, 0.5419], ["C", 0.3333, 0.8333, 0.5419], ["C", 0.1667, 1.0, 0.5419], ["C", 0.3333, 0.3333, 0.5419], ["C", 0.5, 0.6667, 0.5419], ["C", 0.5, 0.1667, 0.5419], ["C", 0.6667, 0.5, 0.5419], ["C", 0.8333, 0.8333, 0.5419], ["C", 0.6667, 1.0, 0.5419], ["C", 0.8333, 0.3333, 0.5419], ["C", 0.0, 0.6667, 0.5419], ["C", 0.0, 0.1667, 0.5419], ["Si", 0.1667, 0.5, 0.4996], ["Si", 0.3333, 0.8333, 0.4996], ["Si", 0.1667, 1.0, 0.4996], ["Si", 0.3333, 0.3333, 0.4996], ["Si", 0.5, 0.6667, 0.4996], ["Si", 0.5, 0.1667, 0.4996], ["Si", 0.6667, 0.5, 0.4996], ["Si", 0.8333, 0.8333, 0.4996], ["Si", 0.6667, 1.0, 0.4996], ["Si", 0.8333, 0.3333, 0.4996], ["Si", 0.0, 0.6667, 0.4996], ["Si", 0.0, 0.1667, 0.4996], ["C", 0.1667, 0.6667, 0.4855], ["C", 0.3333, 0.0, 0.4855], ["C", 0.1667, 0.1667, 0.4855], ["C", 0.3333, 0.5, 0.4855], ["C", 0.5, 0.8333, 0.4855], ["C", 0.5, 0.3333, 0.4855], ["C", 0.6667, 0.6667, 0.4855], ["C", 0.8333, 0.0, 0.4855], ["C", 0.6667, 0.1667, 0.4855], ["C", 0.8333, 0.5, 0.4855], ["C", 0.0, 0.8333, 0.4855], ["C", 0.0, 0.3333, 0.4855], ["Si", 0.1667, 0.6667, 0.4433], ["Si", 0.3333, 0.0, 0.4433], ["Si", 0.1667, 0.1667, 0.4433], ["Si", 0.3333, 0.5, 0.4433], ["Si", 0.5, 0.8333, 0.4433], ["Si", 0.5, 0.3333, 0.4433], ["Si", 0.6667, 0.6667, 0.4433], ["Si", 0.8333, 0.0, 0.4433], ["Si", 0.6667, 0.1667, 0.4433], ["Si", 0.8333, 0.5, 0.4433], ["Si", 0.0, 0.8333, 0.4433], ["Si", 0.0, 0.3333, 0.4433], ["C", 1.0, 0.5, 0.4294], ["C", 0.1667, 0.8333, 0.4294], ["C", 0.0, 0.0, 0.4294], ["C", 0.1667, 0.3333, 0.4294], ["C", 0.3333, 0.6667, 0.4294], ["C", 0.3333, 0.1667, 0.4294], ["C", 0.5, 0.5, 0.4294], ["C", 0.6667, 0.8333, 0.4294], ["C", 0.5, 1.0, 0.4294], ["C", 0.6667, 0.3333, 0.4294], ["C", 0.8333, 0.6667, 0.4294], ["C", 0.8333, 0.1667, 0.4294], ["Si", 1.0, 0.5, 0.3871], ["Si", 0.1667, 0.8333, 0.3871], ["Si", 0.0, 0.0, 0.3871], ["Si", 0.1667, 0.3333, 0.3871], ["Si", 0.3333, 0.6667, 0.3871], ["Si", 0.3333, 0.1667, 0.3871], ["Si", 0.5, 0.5, 0.3871], ["Si", 0.6667, 0.8333, 0.3871], ["Si", 0.5, 1.0, 0.3871], ["Si", 0.6667, 0.3333, 0.3871], ["Si", 0.8333, 0.6667, 0.3871], ["Si", 0.8333, 0.1667, 0.3871], ["C", 0.1667, 0.6667, 0.373], ["C", 0.3333, 0.0, 0.373], ["C", 0.1667, 0.1667, 0.373], ["C", 0.3333, 0.5, 0.373], ["C", 0.5, 0.8333, 0.373], ["C", 0.5, 0.3333, 0.373], ["C", 0.6667, 0.6667, 0.373], ["C", 0.8333, 0.0, 0.373], ["C", 0.6667, 0.1667, 0.373], ["C", 0.8333, 0.5, 0.373], ["C", 0.0, 0.8333, 0.373], ["C", 0.0, 0.3333, 0.373], ["H", 0.1667, 0.6667, 0.3491], ["H", 0.3333, 0.0, 0.3491], ["H", 0.1667, 0.1667, 0.3491], ["H", 0.3333, 0.5, 0.3491], ["H", 0.5, 0.8333, 0.3491], ["H", 0.5, 0.3333, 0.3491], ["H", 0.6667, 0.6667, 0.3491], ["H", 0.8333, 0.0, 0.3491], ["H", 0.6667, 0.1667, 0.3491], ["H", 0.8333, 0.5, 0.3491], ["H", 0.0, 0.8333, 0.3491], ["H", 0.0, 0.3333, 0.3491], ["Si", 0.0043, 0.5038, 0.9996], ["Si", 0.1575, 0.8258, 0.9994], ["Si", 0.002, 0.0067, 0.9987], ["Si", 0.176, 0.3361, 0.9989], ["Si", 0.3364, 0.6711, 0.0006], ["Si", 0.3349, 0.1637, 0.0004], ["Si", 0.5005, 0.5025, 0.001], ["Si", 0.667, 0.8347, 0.0019], ["Si", 0.4977, 0.0021, 0.9999], ["Si", 0.6763, 0.3343, 0.9998], ["Si", 0.828, 0.6748, 0.9994], ["Si", 0.8309, 0.1663, 0.0012], ["C", 0.1682, 0.6674, 0.0145], ["C", 0.328, 0.9946, 0.0138], ["C", 0.1698, 0.1684, 0.0135], ["C", 0.3347, 0.5032, 0.0145], ["C", 0.5017, 0.8379, 0.0139], ["C", 0.5045, 0.334, 0.0126], ["C", 0.6637, 0.6669, 0.0156], ["C", 0.8352, 0.0024, 0.0141], ["C", 0.665, 0.1659, 0.0152], ["C", 0.8366, 0.5075, 0.0127], ["C", 0.998, 0.8374, 0.0132], ["C", 0.0038, 0.3346, 0.0124], ["Si", 0.1669, 0.6668, 0.0563], ["Si", 0.3317, 0.9982, 0.056], ["Si", 0.1669, 0.1666, 0.0559], ["Si", 0.3331, 0.5005, 0.0563], ["Si", 0.5002, 0.8345, 0.0563], ["Si", 0.5013, 0.3334, 0.0557], ["Si", 0.666, 0.6662, 0.0568], ["Si", 0.8339, 0.0005, 0.0563], ["Si", 0.6657, 0.1661, 0.0566], ["Si", 0.8339, 0.5019, 0.0556], ["Si", 0.9996, 0.8343, 0.0557], ["Si", 0.0014, 0.3339, 0.0556], ["C", 0.1667, 0.5, 0.0702], ["C", 0.3333, 0.8333, 0.0702], ["C", 0.1667, 1.0, 0.0702], ["C", 0.3333, 0.3333, 0.0702], ["C", 0.5, 0.6667, 0.0702], ["C", 0.5, 0.1667, 0.0702], ["C", 0.6667, 0.5, 0.0702], ["C", 0.8333, 0.8333, 0.0702], ["C", 0.6667, 1.0, 0.0702], ["C", 0.8333, 0.3333, 0.0702], ["C", 0.0, 0.6667, 0.0702], ["C", 0.0, 0.1667, 0.0702], ["Si", 0.1667, 0.5, 0.1125], ["Si", 0.3333, 0.8333, 0.1125], ["Si", 0.1667, 1.0, 0.1125], ["Si", 0.3333, 0.3333, 0.1125], ["Si", 0.5, 0.6667, 0.1125], ["Si", 0.5, 0.1667, 0.1125], ["Si", 0.6667, 0.5, 0.1125], ["Si", 0.8333, 0.8333, 0.1125], ["Si", 0.6667, 1.0, 0.1125], ["Si", 0.8333, 0.3333, 0.1125], ["Si", 0.0, 0.6667, 0.1125], ["Si", 0.0, 0.1667, 0.1125], ["C", 0.1667, 0.6667, 0.1266], ["C", 0.3333, 0.0, 0.1266], ["C", 0.1667, 0.1667, 0.1266], ["C", 0.3333, 0.5, 0.1266], ["C", 0.5, 0.8333, 0.1266], ["C", 0.5, 0.3333, 0.1266], ["C", 0.6667, 0.6667, 0.1266], ["C", 0.8333, 0.0, 0.1266], ["C", 0.6667, 0.1667, 0.1266], ["C", 0.8333, 0.5, 0.1266], ["C", 0.0, 0.8333, 0.1266], ["C", 0.0, 0.3333, 0.1266], ["Si", 0.1667, 0.6667, 0.1687], ["Si", 0.3333, 0.0, 0.1687], ["Si", 0.1667, 0.1667, 0.1687], ["Si", 0.3333, 0.5, 0.1687], ["Si", 0.5, 0.8333, 0.1687], ["Si", 0.5, 0.3333, 0.1687], ["Si", 0.6667, 0.6667, 0.1687], ["Si", 0.8333, 0.0, 0.1687], ["Si", 0.6667, 0.1667, 0.1687], ["Si", 0.8333, 0.5, 0.1687], ["Si", 0.0, 0.8333, 0.1687], ["Si", 0.0, 0.3333, 0.1687], ["C", 1.0, 0.5, 0.1826], ["C", 0.1667, 0.8333, 0.1826], ["C", 0.0, 0.0, 0.1826], ["C", 0.1667, 0.3333, 0.1826], ["C", 0.3333, 0.6667, 0.1826], ["C", 0.3333, 0.1667, 0.1826], ["C", 0.5, 0.5, 0.1826], ["C", 0.6667, 0.8333, 0.1826], ["C", 0.5, 1.0, 0.1826], ["C", 0.6667, 0.3333, 0.1826], ["C", 0.8333, 0.6667, 0.1826], ["C", 0.8333, 0.1667, 0.1826], ["Si", 1.0, 0.5, 0.2249], ["Si", 0.1667, 0.8333, 0.2249], ["Si", 0.0, 0.0, 0.2249], ["Si", 0.1667, 0.3333, 0.2249], ["Si", 0.3333, 0.6667, 0.2249], ["Si", 0.3333, 0.1667, 0.2249], ["Si", 0.5, 0.5, 0.2249], ["Si", 0.6667, 0.8333, 0.2249], ["Si", 0.5, 1.0, 0.2249], ["Si", 0.6667, 0.3333, 0.2249], ["Si", 0.8333, 0.6667, 0.2249], ["Si", 0.8333, 0.1667, 0.2249], ["C", 0.1667, 0.6667, 0.239], ["C", 0.3333, 0.0, 0.239], ["C", 0.1667, 0.1667, 0.239], ["C", 0.3333, 0.5, 0.239], ["C", 0.5, 0.8333, 0.239], ["C", 0.5, 0.3333, 0.239], ["C", 0.6667, 0.6667, 0.239], ["C", 0.8333, 0.0, 0.239], ["C", 0.6667, 0.1667, 0.239], ["C", 0.8333, 0.5, 0.239], ["C", 0.0, 0.8333, 0.239], ["C", 0.0, 0.3333, 0.239], ["H", 0.1667, 0.6667, 0.2629], ["H", 0.3333, 0.0, 0.2629], ["H", 0.1667, 0.1667, 0.2629], ["H", 0.3333, 0.5, 0.2629], ["H", 0.5, 0.8333, 0.2629], ["H", 0.5, 0.3333, 0.2629], ["H", 0.6667, 0.6667, 0.2629], ["H", 0.8333, 0.0, 0.2629], ["H", 0.6667, 0.1667, 0.2629], ["H", 0.8333, 0.5, 0.2629], ["H", 0.0, 0.8333, 0.2629], ["H", 0.0, 0.3333, 0.2629], ["Si", 0.7662, 0.5167, 0.6697], ["O", 0.1166, 0.5273, 0.746], ["O", 0.1229, 0.7909, 0.9633], ["O", 0.4722, 0.0486, 0.7488], ["Si", 0.4493, 0.8972, 0.736], ["O", 0.4642, 0.0601, 0.8443], ["O", 0.3252, 0.206, 0.8365], ["O", 0.8158, 0.1702, 0.9651], ["O", 0.7305, 0.7772, 0.9194], ["O", 0.1587, 0.3115, 0.8398], ["O", 0.0339, 0.815, 0.6935], ["B", 0.156, 0.854, 0.677], ["O", 0.2067, 0.9842, 0.8725], ["O", 0.3326, 0.5267, 0.9194], ["Si", 0.4146, 0.0837, 0.9418], ["O", 0.5357, 0.8374, 0.7567], ["B", 0.7931, 0.4924, 0.8044], ["O", 0.1936, 0.3263, 0.6479], ["B", 0.0142, 0.3895, 0.7371], ["O", 0.4867, 0.012, 0.9631], ["O", 0.1437, 0.8112, 0.6479], ["O", 0.3309, 0.6632, 0.7961], ["O", 0.8282, 0.2879, 0.9209], ["B", 0.1867, 0.6435, 0.7273], ["O", 0.0056, 0.8919, 0.7718], ["B", 0.7058, 0.5232, 0.851], ["O", 0.666, 0.3704, 0.65], ["O", 0.3336, 0.3353, 0.69], ["O", 0.5945, 0.7305, 0.8088], ["O", 0.0908, 0.0069, 0.9149], ["Si", 0.8824, 0.7293, 0.7123], ["O", 0.2938, 0.9386, 0.6879], ["B", 0.1819, 0.8134, 0.8136], ["O", 0.2809, 0.7749, 0.7387], ["Si", 0.9626, 0.7261, 0.7747], ["Si", 0.3754, 0.3099, 0.7592], ["O", 0.8392, 0.4217, 0.7858], ["O", 0.0048, 0.3538, 0.707], ["O", 0.9236, 0.6631, 0.741], ["B", 0.8022, 0.556, 0.903], ["O", 0.7399, 0.0251, 0.9006], ["O", 0.8379, 0.6505, 0.6462], ["O", 0.0883, 0.1313, 0.7985], ["B", 0.0325, 0.0669, 0.9329], ["O", 0.0987, 0.5068, 0.8371], ["O", 0.3548, 0.6603, 0.6477], ["Si", 0.3425, 0.678, 0.9283], ["O", 0.8086, 0.582, 0.8731], ["O", 0.4094, 0.3376, 0.9192], ["O", 0.8898, 0.0588, 0.693], ["B", 0.5141, 0.1612, 0.7681], ["O", 0.6728, 0.8273, 0.9657], ["B", 0.286, 0.288, 0.6618], ["O", 0.4554, 0.5985, 0.6961], ["O", 0.3835, 0.6213, 0.8499], ["Si", 0.5003, 0.7899, 0.7916], ["O", 0.5543, 0.1578, 0.7969], ["Si", 0.3075, 0.0506, 0.8436], ["Si", 0.0614, 0.6513, 0.9403], ["B", 0.9003, 0.9945, 0.7183], ["O", 0.0958, 0.7219, 0.7917], ["O", 0.8732, 0.4814, 0.6885], ["O", 0.7134, 0.3266, 0.9641], ["O", 0.5905, 0.5449, 0.8488], ["Si", 0.3586, 0.4231, 0.9414], ["O", 0.0148, 0.5134, 0.963], ["Si", 0.8786, 0.1854, 0.9031], ["O", 0.4885, 0.8043, 0.9132], ["O", 0.5016, 0.5163, 0.6459], ["O", 0.7323, 0.5983, 0.6967], ["O", 0.9283, 0.6234, 0.9192], ["B", 0.8942, 0.3308, 0.7862], ["O", 0.807, 0.7002, 0.9635], ["B", 0.7374, 0.7649, 0.9496], ["O", 0.9326, 0.2632, 0.871], ["Si", 0.0754, 0.0615, 0.766], ["O", 0.4951, 0.5087, 0.9644], ["O", 0.0015, 0.1659, 0.9205], ["O", 0.1587, 0.6282, 0.6969], ["O", 0.6369, 0.7972, 0.6493], ["O", 0.3454, 0.6841, 0.9646], ["B", 0.5194, 0.0491, 0.8172], ["O", 0.3414, 0.3612, 0.7911], ["B", 0.9047, 0.0688, 0.6633], ["O", 0.3236, 0.1943, 0.6484], ["B", 0.1968, 0.989, 0.9025], ["O", 0.6464, 0.8019, 0.8666], ["O", 0.2176, 0.9553, 0.8143], ["O", 0.7233, 0.4368, 0.8305], ["B", 0.7846, 0.264, 0.9499], ["O", 0.5002, 0.9242, 0.7009], ["Si", 0.019, 0.3326, 0.8404], ["O", 0.2147, 0.3393, 0.9629], ["O", 0.9784, 0.0108, 0.6482], ["B", 0.4235, 0.9496, 0.6792], ["B", 0.5413, 0.3412, 0.9178], ["O", 0.9726, 0.0802, 0.742], ["O", 0.9284, 0.297, 0.7587], ["Si", 0.262, 0.6332, 0.83], ["Si", 0.4914, 0.6504, 0.6618], ["O", 0.6686, 0.4658, 0.9151], ["O", 0.2371, 0.1507, 0.7515], ["O", 0.5318, 0.9318, 0.811], ["O", 0.0318, 0.478, 0.6479], ["O", 0.4075, 0.4419, 0.7368], ["Si", 0.021, 0.4797, 0.6839], ["O", 0.2932, 0.9706, 0.9196], ["O", 0.342, 0.1518, 0.9641], ["O", 0.1936, 0.6728, 0.9188], ["O", 0.8492, 0.1449, 0.6487], ["O", 0.9115, 0.2702, 0.8118], ["Si", 0.2301, 0.2526, 0.8164], ["Si", 0.554, 0.6729, 0.8433], ["O", 0.8358, 0.8472, 0.7202], ["O", 0.8239, 0.6297, 0.7962], ["O", 0.001, 0.0234, 0.9624], ["O", 0.5129, 0.2845, 0.7595], ["Si", 0.6496, 0.8514, 0.9006], ["B", 0.3989, 0.4584, 0.707], ["O", 0.534, 0.2097, 0.9204], ["O", 0.2425, 0.7729, 0.8358], ["O", 0.4815, 0.9868, 0.651]]}, "definitions": "The barrier for holes is the channel's valence edge less the insulator's, and that for electrons is the insulator's conduction edge less the channel's. By our own rule, the glass's valence edge passes over one filled level for every 20 anions, which in oxides usually puts it 0.2 to 0.7 eV under the highest, and with nitrogen can put it further. Its conduction edge passes over up to as many empty levels that are spread over fewer than ten atoms.", "run_times": ["r²SCAN and HSE06 on the channel's crystal (8 atoms): 8 s on 16 vCPUs (Intel Xeon).", "melt, quench and vibrations of the glass with PET-MAD, 6 runs (121 atoms): 1,122 to 1,188 s each on 4 vCPUs (Intel Xeon).", "r²SCAN relaxation of the glass in the DFT code, 6 runs (121 atoms): 136 to 361 s each on 16 vCPUs (AMD EPYC, Intel Xeon).", "levels of the glass in the DFT code, once with HSE06 and twice with dielectric-dependent PBE0, 6 runs (121 atoms): 180 to 384 s each on 16 vCPUs (AMD EPYC, Intel Xeon).", "melt and quench of the insulator on the channel with PET-MAD, 10 runs (290 atoms): 1,179 to 2,809 s each on 16 vCPUs (AMD EPYC).", "r²SCAN relaxation of the stack in the DFT code, 10 runs (386 atoms): 188 to 384 s each on 16 vCPUs (AMD EPYC, Intel Xeon)."]}